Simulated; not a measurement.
{"formula": "FrCu3TiS4", "space_group": "P2_1/m", "property": "electric field gradients and quadrupole couplings", "method": {"name": "r²SCAN", "program": "dft", "known_error": "In our tests on 74 crystals, 83 quadrupole couplings of various elements lay typically 10% from the measured ones, and within 25% four times in five, though small ones can be far off."}, "notes": ["The gradients are for atoms at rest. Vzz is the tensor's principal value of largest size. A coupling is the size of eQVzz/h, for the isotope's tabulated quadrupole moment Q (Stone, IAEA, INDC(NDS)-0833, 2021). A site's number counts its element's sites in the structure's order.", "We haven't compared a gradient at Fr with measurement, so the known error doesn't cover it.", "The values leave out spin–orbit coupling.", "The remaining notes are on the crystal's structure and ground state.", "Nearly all the compounds of Fr from which the hull is built are copies of like elements' compounds, so a missing competing phase is likelier than usual.", "r²SCAN puts Cu's and Ag's filled d levels too high, so such a compound's gap is typically 0.6 to 1.1 eV too narrow, and can close."], "caution": "Some of these results are doubtful; see the notes after them.", "values": {"sites": {"Fr": {"Vzz_1e21_V_per_m2": 4.71, "asymmetry": 0.11}, "Cu1": {"Vzz_1e21_V_per_m2": -3.51, "asymmetry": 0.96, "Vzz_axis": "at 14° to its shortest bond (to S)", "isotope": "63Cu", "quadrupole_coupling_size_MHz": 18.7, "highest_NQR_line_MHz": 10.7}, "Cu2": {"Vzz_1e21_V_per_m2": 2.41, "asymmetry": 0.62, "Vzz_axis": "at 66° to its shortest bond (to S)", "isotope": "63Cu", "quadrupole_coupling_size_MHz": 12.8, "highest_NQR_line_MHz": 6.79}, "Ti": {"Vzz_1e21_V_per_m2": -1.73, "asymmetry": 0.17, "isotope": "49Ti", "quadrupole_coupling_size_MHz": 10.3, "highest_NQR_line_MHz": 2.2}, "S1": {"Vzz_1e21_V_per_m2": -5.18, "asymmetry": 0.22, "isotope": "33S", "quadrupole_coupling_size_MHz": 8.69, "highest_NQR_line_MHz": 4.38}, "S2": {"Vzz_1e21_V_per_m2": 5.55, "asymmetry": 0.18, "isotope": "33S", "quadrupole_coupling_size_MHz": 9.32, "highest_NQR_line_MHz": 4.68}, "S3": {"Vzz_1e21_V_per_m2": -5.09, "asymmetry": 0.44, "isotope": "33S", "quadrupole_coupling_size_MHz": 8.54, "highest_NQR_line_MHz": 4.4}}}, "structure": {"cell": {"a": 5.565, "b": 7.568, "c": 10.211, "beta": 105.4}, "sites": [["Fr", "2e", 0.2012, 0.25, 0.3758], ["Cu", "2e", 0.6493, 0.25, 0.8014], ["Cu", "4f", 0.2684, 0.5053, 0.004], ["Ti", "2e", 0.1481, 0.25, 0.7987], ["S", "2e", 0.0162, 0.25, 0.997], ["S", "2e", 0.8161, 0.25, 0.6203], ["S", "4f", 0.3921, 0.0042, 0.8033]], "relaxed_in": "r²SCAN", "starting_structure": "a guess, made by putting other elements into another crystal's structure, with its cell estimated from like compounds, by learned potentials and a fit to DFT's volumes"}, "ground_state": {"method": "r²SCAN", "program": "dft", "energy_above_hull_meV_per_atom": 0, "magnetic_order": "none"}, "notes_on_the_results": {"notes": ["By Löwdin's projections, Cu1's d orbitals hold 9.76 electrons, and dxy + dx²−y² − (dxz + dyz)/2 − dz² is +0.01, with z along the axis of Vzz; Cu2's d orbitals hold 9.79 electrons, and dxy + dx²−y² − (dxz + dyz)/2 − dz² is 0.00, with z along the axis of Vzz. These counts move charge from anions to cations, so they compare only between sites with like neighbours, and to about 0.03 electron. A positive imbalance makes Vzz more positive, but uneven p orbitals, which aren't counted, often outweigh it.", "Where the asymmetry is near 1, Vzz's sign and axis say little."]}, "run_times": {"this_property": ["r²SCAN single point with electric field gradients (18 atoms, 96 k-points): 36 s on 16 vCPUs (Intel Xeon).", "r²SCAN single point (18 atoms, 96 k-points): 34 s on 16 vCPUs (Intel Xeon).", "Together these used 19 vCPU-minutes."]}}